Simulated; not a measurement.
{"formula": "BiCu3O2(SeO3)2Cl", "space_group": "Pmmn", "property": "the electronic and static permittivities, Born charges and optical vibrations at Γ", "method": {"name": "the dielectric response, starting from the crystal as relaxed in r²SCAN+D4", "program": "our DFT code", "run_in": "r²SCAN+D4, with HSE06's ε∞", "as_run": ["Our DFT code calculated the vibrations at Γ and the Born charges in r²SCAN+D4, from the forces and the Berry phases with atoms moved, for the relaxed crystal, in its magnetic order. Perturbation theory here doesn't take that functional with spin, so the electronic permittivity is HSE06's, on the same structure. In our tests HSE06's electronic permittivity was 5% below the measured one in MnO, and 7 to 25% below PBEsol+U's in four oxides."], "by_quantity": ["birefringence: HSE06, on the structure from r²SCAN+D4, of the electrons alone, at long wavelengths; in size", "electronic permittivity: HSE06, on the structure from r²SCAN+D4", "refractive index: HSE06, on the structure from r²SCAN+D4, of the electrons alone, at long wavelengths"], "in_general": "Perturbation theory gives the electronic permittivity and, except in most magnets, the Born charges. Where it can't take the ground state's functional, another stands in. Harmonic vibrations give the ions' part. Against measurements, r²SCAN's electronic permittivity was typically 5% off (HSE06's 2%), at worst 31% high or 66% low, and the top frequency 3%. Across 120 crystals, r²SCAN's static permittivity was typically 4% off below 20, and 21% above. Our DFT code gives the electrons' response and force constants. A repeat uses VASP. Our own scripts take slopes where runs give only forces or Berry phases, impose symmetry and sum rules, find the modes, and apply Gonze and Lee's formulas."}, "notes": ["Our DFT code calculated the vibrations at Γ and the Born charges in r²SCAN+D4, from the forces and the Berry phases with atoms moved, for the relaxed crystal, in its magnetic order. Perturbation theory here doesn't take that functional with spin, so the electronic permittivity is HSE06's, on the same structure. In our tests HSE06's electronic permittivity was 5% below the measured one in MnO, and 7 to 25% below PBEsol+U's in four oxides."], "caution": "Some of these results are doubtful; see the notes after them.", "values": {"electronic_permittivity": "3.96 (in HSE06, on the structure from r²SCAN+D4)", "static_permittivity": null, "refractive_index": "1.989 (in HSE06, on the structure from r²SCAN+D4)", "birefringence": "0.092 (in HSE06, on the structure from r²SCAN+D4)", "lowest_optical_vibration_at_Γ_in_cm⁻¹": "8 (in r²SCAN+D4)", "highest_vibration_at_Γ_without_the_longitudinal_shift_in_cm⁻¹": "837 (in r²SCAN+D4)", "highest_vibration_at_Γ_with_the_longitudinal_shift_in_cm⁻¹": 837}, "structure": {"origin_choice": 2, "cell": {"a": 6.303, "b": 9.631, "c": 7.211}, "sites": [["Bi", "2a", 0.25, 0.25, 0.2468], ["Cu", "2a", 0.25, 0.25, 0.793], ["Cu", "4c", 0, 0, 0], ["Se", "4e", 0.25, 0.5564, 0.6067], ["Cl", "2b", 0.25, 0.75, 0.1448], ["O", "4e", 0.25, 0.1135, 0.9903], ["O", "4e", 0.25, 0.1181, 0.5874], ["O", "8g", 0.0394, 0.5825, 0.7529]], "relaxed_in": "r²SCAN+D4", "starting_structure": "a measured one from the Crystallography Open Database"}, "notes_on_the_results": {"notes": ["Electronic permittivity ε∞, with the ions held: 4.08 along a, 4.07 along b and 3.72 along c, with a mean of 3.96. Well below the gap and above the vibrations, the mean gives a refractive index of 1.989, and the birefringence is 0.092. Light that passes straight through the layers has indices of 2.017 and 2.020, which differ by 0.003.", "Born charges in e, as means over directions, with their range over an element's sites: Bi +4.93, Cu +1.77, Se +2.77, Cl −1.49, O −1.84 to −1.71.", "The static permittivity is too unsure to count as a result. A polar vibration, at 8 cm⁻¹, is too near zero to tell whether the crystal would distort, since for such a vibration a real frequency under 21 cm⁻¹ can't be told from an imaginary one. As calculated, the static permittivity would be 519 along a, 47.6 along b and 8.52 along c, with a mean of 192. The polar vibrations' mean frequency, weighted by what each adds and taken over inverse squares, is only roughly 8 cm⁻¹.", "Optical vibrations at Γ, without the longitudinal shift, run from 8 to 837 cm⁻¹, and number 87. The lowest one's kinetic energy is 75% Cl and 25% Cu, and the highest one's 89% O and 11% Se. With the field that a long polar wave brings, the highest frequency in any direction is 837 cm⁻¹.", "For comparison, the crystal was relaxed again and calculated wholly in PBEsol, with a U of 7 eV on Cu, without dispersion forces. Its volume there is 1.1% larger. That gives a mean electronic permittivity of 4.87 and no firm static one, with the lowest vibration at 69i cm⁻¹."], "on_the_method": {"caveats": ["The static permittivity is too unsure to count as a result. A polar vibration, at 8 cm⁻¹, is too near zero to tell whether the crystal would distort, since for such a vibration a real frequency under 21 cm⁻¹ can't be told from an imaginary one."]}}, "run_times": {"this_calculation": ["Our DFT code, r²SCAN+D4 finite-difference Γ-point phonons with their ground state, 2 runs (30 atoms, spin-polarised): 43 min (72 k-points) and 61 min (224 k-points) on 16 vCPUs.", "Our DFT code, r²SCAN+D4 single point with Berry-phase polarisation, 31 runs (30 atoms, 120 k-points, spin-polarised): 2.8 to 13 min each on 16 vCPUs, summing to 3.3 h.", "Our DFT code, HSE06 single point (30 atoms, 24 k-points, spin-polarised): 1.9 min on 16 vCPUs (Intel Xeon).", "Our DFT code, HSE06 DFPT permittivity and Born charges with their ground state (30 atoms, 24 k-points, spin-polarised): 41 min on 32 vCPUs (AMD EPYC).", "Our DFT code, PBEsol+U single point, 2 runs (30 atoms, 24 k-points, spin-polarised): 27 to 56 s each on 4 vCPUs.", "Our DFT code, PBEsol+U search for the lowest filling of the orbitals (30 atoms, 8 k-points, spin-polarised, light settings): 2.1 min on 4 vCPUs (AMD EPYC).", "Our DFT code, PBEsol+U relaxation, 2 runs (30 atoms, spin-polarised): 18 s (24 k-points, 7 steps) and 22 s (90 k-points, 2 steps) on 16 vCPUs (AMD EPYC).", "Our DFT code, PBEsol+U single point with band energies, 3 runs (30 atoms, 90 k-points, spin-polarised): from 25 s (bands at 8 k-points) to 34 s (bands at 58 k-points) on 16 vCPUs, summing to 89 s.", "Our DFT code, PBEsol+U DFPT Γ-point phonons, permittivity and Born charges with their ground state (30 atoms, 36 k-points, 144-point k-mesh for the field's response in a reduced basis, spin-polarised): 34 min on 16 vCPUs (AMD EPYC).", "Together these used 112 vCPU-hours."]}}